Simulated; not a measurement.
{"series": "Ions by the loss of Cl from MgClX, in the gas", "what_changes": "the ligand X", "about": "These values are gathered from the members' own records, and the series may have further members that aren't given here. A pair of members is compared in the methods that have both. The methods disagree on it if two put it in opposite orders, each by more than any stated margin, and it's otherwise too close to tell if one is within that margin. Signs are counted likewise. A percentage is null where the mean size is within the margin. Agreement between methods doesn't show that they're right.", "quantities": [{"quantity": "the threshold at 0 K of dissociative attachment, with the electron on what is lost, in eV", "methods_and_checks": ["A threshold is the least energy that an electron has to bring for the parts at rest, with no barrier or resonance calculated, and a negative one means that the step gives out energy. Single points in PySCF, in a triple-zeta basis with diffuse functions (quadruple zeta for CCSD(T)), on ωB97X-D3(BJ) structures, with a shared spin–orbit shift and, unless the value is vertical, zero-point energy. A member may never have been made. Each ion has the lowest form that any start reached. Other isomers weren't searched for, and may lie lower. Thresholds of attachment aren't checked against measurements."], "members": [{"member": "e⁻ + MgCpCl → MgCp + Cl⁻ (X = Cp)", "ωB97M-V": 1.4, "PBE0-D3(BJ)": 1.25, "r²SCAN-D4": 1.27, "B2GP-PLYP-D3(BJ)": 1.33, "CCSD(T)": 1.35}, {"member": "e⁻ + MgHCl → MgH + Cl⁻ (X = H)", "ωB97M-V": 1.36, "PBE0-D3(BJ)": 1.22, "r²SCAN-D4": 1.25, "B2GP-PLYP-D3(BJ)": 1.32, "CCSD(T)": 1.37}, {"member": "e⁻ + MgMeCl → MgMe + Cl⁻ (X = Me)", "ωB97M-V": 1.38, "PBE0-D3(BJ)": 1.24, "r²SCAN-D4": 1.27, "B2GP-PLYP-D3(BJ)": 1.33, "CCSD(T)": 1.4}, {"member": "e⁻ + MgEtCl → MgEt + Cl⁻ (X = Et)", "ωB97M-V": 1.34, "PBE0-D3(BJ)": 1.2, "r²SCAN-D4": 1.23, "B2GP-PLYP-D3(BJ)": 1.3, "CCSD(T)": 1.37}, {"member": "e⁻ + Mg(iPr)Cl → Mg(iPr) + Cl⁻ (X = iPr, isopropyl)", "ωB97M-V": 1.3, "PBE0-D3(BJ)": 1.16, "r²SCAN-D4": 1.19, "B2GP-PLYP-D3(BJ)": 1.26, "CCSD(T)": 1.33}, {"member": "e⁻ + Mg(tBu)Cl → Mg(tBu) + Cl⁻ (X = tBu, tert-butyl)", "ωB97M-V": 1.25, "PBE0-D3(BJ)": 1.12, "r²SCAN-D4": 1.15, "B2GP-PLYP-D3(BJ)": 1.23, "CCSD(T)": 1.3}, {"member": "e⁻ + Mg(CF3)Cl → Mg(CF3) + Cl⁻ (X = CF3, trifluoromethyl)", "ωB97M-V": 1.2, "PBE0-D3(BJ)": 1.08, "r²SCAN-D4": 1.1, "B2GP-PLYP-D3(BJ)": 1.15, "CCSD(T)": 1.23}, {"member": "e⁻ + Mg(vinyl)Cl → Mg(vinyl) + Cl⁻ (X = vinyl, vinyl)", "ωB97M-V": 1.37, "PBE0-D3(BJ)": 1.22, "r²SCAN-D4": 1.25, "B2GP-PLYP-D3(BJ)": 1.31, "CCSD(T)": 1.38}, {"member": "e⁻ + MgPhCl → MgPh + Cl⁻ (X = Ph)", "ωB97M-V": 1.31, "PBE0-D3(BJ)": 1.17, "r²SCAN-D4": 1.21, "B2GP-PLYP-D3(BJ)": 1.25, "CCSD(T)": 1.35}, {"member": "e⁻ + Mg(SiH3)Cl → Mg(SiH3) + Cl⁻ (X = SiH3, silyl)", "ωB97M-V": 1.32, "PBE0-D3(BJ)": 1.19, "r²SCAN-D4": 1.22, "B2GP-PLYP-D3(BJ)": 1.27, "CCSD(T)": 1.35}, {"member": "e⁻ + Mg(SiMe3)Cl → Mg(SiMe3) + Cl⁻ (X = SiMe3, trimethylsilyl)", "ωB97M-V": 1.37, "PBE0-D3(BJ)": 1.23, "r²SCAN-D4": 1.26, "B2GP-PLYP-D3(BJ)": 1.31, "CCSD(T)": 1.39}, {"member": "e⁻ + MgFCl → MgF + Cl⁻ (X = F)", "ωB97M-V": 1.21, "PBE0-D3(BJ)": 1.08, "r²SCAN-D4": 1.1, "B2GP-PLYP-D3(BJ)": 1.15, "CCSD(T)": 1.21}, {"member": "e⁻ + MgClBr → MgBr + Cl⁻ (X = Br)", "ωB97M-V": 1.19, "PBE0-D3(BJ)": 1.06, "r²SCAN-D4": 1.09, "B2GP-PLYP-D3(BJ)": 1.11, "CCSD(T)": 1.2}, {"member": "e⁻ + MgClI → MgI + Cl⁻ (X = I)", "ωB97M-V": 1.18, "PBE0-D3(BJ)": 1.05, "r²SCAN-D4": 1.08, "B2GP-PLYP-D3(BJ)": 1.1, "CCSD(T)": 1.19}, {"member": "e⁻ + MgCl(NCO) → Mg(NCO) + Cl⁻ (X = NCO, isocyanato)", "ωB97M-V": 1.25, "PBE0-D3(BJ)": 1.1, "r²SCAN-D4": 1.13, "B2GP-PLYP-D3(BJ)": 1.17, "CCSD(T)": 1.24}, {"member": "e⁻ + MgCl(NH2) → Mg(NH2) + Cl⁻ (X = NH2, amido)", "ωB97M-V": 1.35, "PBE0-D3(BJ)": 1.2, "r²SCAN-D4": 1.22, "B2GP-PLYP-D3(BJ)": 1.28, "CCSD(T)": 1.33}, {"member": "e⁻ + MgCl(NHMe) → Mg(NHMe) + Cl⁻ (X = NHMe, methylamido)", "ωB97M-V": 1.34, "PBE0-D3(BJ)": 1.18, "r²SCAN-D4": 1.19, "B2GP-PLYP-D3(BJ)": 1.26, "CCSD(T)": 1.33}, {"member": "e⁻ + MgCl(NHtBu) → Mg(NHtBu) + Cl⁻ (X = NHtBu, tert-butylamido)", "ωB97M-V": 1.39, "PBE0-D3(BJ)": 1.23, "r²SCAN-D4": 1.25, "B2GP-PLYP-D3(BJ)": 1.3, "CCSD(T)": 1.37}, {"member": "e⁻ + MgCl(NMe2) → Mg(NMe2) + Cl⁻ (X = NMe2, dimethylamido)", "ωB97M-V": 1.32, "PBE0-D3(BJ)": 1.16, "r²SCAN-D4": 1.17, "B2GP-PLYP-D3(BJ)": 1.25, "CCSD(T)": 1.31}, {"member": "e⁻ + MgCl(NEtMe) → Mg(NEtMe) + Cl⁻ (X = NEtMe, ethylmethylamido)", "ωB97M-V": 1.38, "PBE0-D3(BJ)": 1.23, "r²SCAN-D4": 1.25, "B2GP-PLYP-D3(BJ)": 1.3, "CCSD(T)": 1.37}, {"member": "e⁻ + MgCl(NEt2) → Mg(NEt2) + Cl⁻ (X = NEt2, diethylamido)", "ωB97M-V": 1.43, "PBE0-D3(BJ)": 1.27, "r²SCAN-D4": 1.28, "B2GP-PLYP-D3(BJ)": 1.36, "CCSD(T)": 1.41}, {"member": "e⁻ + MgCl(NiPr2) → Mg(NiPr2) + Cl⁻ (X = NiPr2, diisopropylamido)", "ωB97M-V": 1.45, "PBE0-D3(BJ)": 1.3, "r²SCAN-D4": 1.3, "B2GP-PLYP-D3(BJ)": 1.39}, {"member": "e⁻ + MgCl(OH) → Mg(OH) + Cl⁻ (X = OH, hydroxo)", "ωB97M-V": 1.29, "PBE0-D3(BJ)": 1.14, "r²SCAN-D4": 1.16, "B2GP-PLYP-D3(BJ)": 1.21, "CCSD(T)": 1.28}, {"member": "e⁻ + MgCl(OMe) → Mg(OMe) + Cl⁻ (X = OMe, methoxo)", "ωB97M-V": 1.29, "PBE0-D3(BJ)": 1.13, "r²SCAN-D4": 1.15, "B2GP-PLYP-D3(BJ)": 1.21, "CCSD(T)": 1.27}, {"member": "e⁻ + MgCl(OEt) → Mg(OEt) + Cl⁻ (X = OEt, ethoxo)", "ωB97M-V": 1.29, "PBE0-D3(BJ)": 1.13, "r²SCAN-D4": 1.15, "B2GP-PLYP-D3(BJ)": 1.21, "CCSD(T)": 1.27}, {"member": "e⁻ + MgCl(OiPr) → Mg(OiPr) + Cl⁻ (X = OiPr, isopropoxo)", "ωB97M-V": 1.28, "PBE0-D3(BJ)": 1.12, "r²SCAN-D4": 1.14, "B2GP-PLYP-D3(BJ)": 1.2, "CCSD(T)": 1.27}, {"member": "e⁻ + MgCl(OtBu) → Mg(OtBu) + Cl⁻ (X = OtBu, tert-butoxo)", "ωB97M-V": 1.29, "PBE0-D3(BJ)": 1.13, "r²SCAN-D4": 1.15, "B2GP-PLYP-D3(BJ)": 1.21, "CCSD(T)": 1.27}, {"member": "e⁻ + MgCl(OSiMe3) → Mg(OSiMe3) + Cl⁻ (X = OSiMe3, trimethylsiloxo)", "ωB97M-V": 1.28, "PBE0-D3(BJ)": 1.13, "r²SCAN-D4": 1.15, "B2GP-PLYP-D3(BJ)": 1.19, "CCSD(T)": 1.26}, {"member": "e⁻ + MgCl(SH) → Mg(SH) + Cl⁻ (X = SH, sulfanyl)", "ωB97M-V": 1.25, "PBE0-D3(BJ)": 1.11, "r²SCAN-D4": 1.14, "B2GP-PLYP-D3(BJ)": 1.18, "CCSD(T)": 1.26}, {"member": "e⁻ + MgCl(SMe) → Mg(SMe) + Cl⁻ (X = SMe, methanethiolato)", "ωB97M-V": 1.25, "PBE0-D3(BJ)": 1.11, "r²SCAN-D4": 1.14, "B2GP-PLYP-D3(BJ)": 1.18, "CCSD(T)": 1.26}], "agreement": {"margin": 0.05, "all methods": {"on_each_member's_sign": {"agree": 30, "disagree": 0}, "on_each_pair's_order": {"agree": 205, "disagree": 0, "too_close_to_tell": 230}}, "PBE0-D3(BJ) against ωB97M-V": {"on_each_member's_sign": {"agree": 30, "disagree": 0}, "on_each_pair's_order": {"agree": 239, "disagree": 0, "too_close_to_tell": 196}, "mean_difference": -0.146, "mean_absolute_difference_as_percent_of_the_mean_size": 11.1, "mean_absolute_difference_in_changes_between_members_as_percent_of_their_mean_size": 16.2}, "r²SCAN-D4 against ωB97M-V": {"on_each_member's_sign": {"agree": 30, "disagree": 0}, "on_each_pair's_order": {"agree": 223, "disagree": 0, "too_close_to_tell": 212}, "mean_difference": -0.122, "mean_absolute_difference_as_percent_of_the_mean_size": 9.3, "mean_absolute_difference_in_changes_between_members_as_percent_of_their_mean_size": 25.0}, "B2GP-PLYP-D3(BJ) against ωB97M-V": {"on_each_member's_sign": {"agree": 30, "disagree": 0}, "on_each_pair's_order": {"agree": 243, "disagree": 0, "too_close_to_tell": 192}, "mean_difference": -0.0663, "mean_absolute_difference_as_percent_of_the_mean_size": 5.1, "mean_absolute_difference_in_changes_between_members_as_percent_of_their_mean_size": 22.9}, "CCSD(T) against ωB97M-V": {"on_each_member's_sign": {"agree": 29, "disagree": 0}, "on_each_pair's_order": {"agree": 199, "disagree": 0, "too_close_to_tell": 207}, "mean_difference": 0.00207, "mean_absolute_difference_as_percent_of_the_mean_size": 1.5, "mean_absolute_difference_in_changes_between_members_as_percent_of_their_mean_size": 34.0}}}, {"quantity": "the threshold at 0 K of dissociative ionisation, in eV", "methods_and_checks": ["A threshold is the least energy that an electron has to bring for the parts at rest, with no barrier or resonance calculated, and a negative one means that the step gives out energy. Single points in PySCF, in a triple-zeta basis with diffuse functions (quadruple zeta for CCSD(T)), on ωB97X-D3(BJ) structures, with a shared spin–orbit shift and, unless the value is vertical, zero-point energy. A member may never have been made. Each ion has the lowest form that any start reached. Other isomers weren't searched for, and may lie lower. The check that follows covers only the members that are marked as within it. On 16 measured thresholds of dissociative ionisation (of halomethanes, three hydrides and three carbonyls), ωB97M-V is off by a mean of 0.25 eV (2.1%), which passes the limit of 3% that was set beforehand, as do its trends."], "members": [{"member": "e⁻ + MgCpCl → MgCp⁺ + Cl + 2 e⁻ (X = Cp)", "ωB97M-V": 11.42, "PBE0-D3(BJ)": 11.4, "r²SCAN-D4": 11.46, "B2GP-PLYP-D3(BJ)": 11.42, "CCSD(T)": 11.45}, {"member": "e⁻ + MgHCl → MgH⁺ + Cl + 2 e⁻ (X = H)", "ωB97M-V": 11.8, "PBE0-D3(BJ)": 11.81, "r²SCAN-D4": 11.91, "B2GP-PLYP-D3(BJ)": 11.8, "CCSD(T)": 11.81}, {"member": "e⁻ + MgMeCl → MgMe⁺ + Cl + 2 e⁻ (X = Me)", "ωB97M-V": 11.5, "PBE0-D3(BJ)": 11.46, "r²SCAN-D4": 11.57, "B2GP-PLYP-D3(BJ)": 11.43, "CCSD(T)": 11.5}, {"member": "e⁻ + MgEtCl → MgEt⁺ + Cl + 2 e⁻ (X = Et)", "ωB97M-V": 11.31, "PBE0-D3(BJ)": 11.23, "r²SCAN-D4": 11.34, "B2GP-PLYP-D3(BJ)": 11.21, "CCSD(T)": 11.29}, {"member": "e⁻ + Mg(iPr)Cl → Mg(iPr)⁺ + Cl + 2 e⁻ (X = iPr, isopropyl)", "ωB97M-V": 11.15, "PBE0-D3(BJ)": 11.05, "r²SCAN-D4": 11.15, "B2GP-PLYP-D3(BJ)": 11.03, "CCSD(T)": 11.12}, {"member": "e⁻ + Mg(tBu)Cl → Mg(tBu)⁺ + Cl + 2 e⁻ (X = tBu, tert-butyl)", "ωB97M-V": 11.04, "PBE0-D3(BJ)": 10.92, "r²SCAN-D4": 11.01, "B2GP-PLYP-D3(BJ)": 10.9, "CCSD(T)": 10.99}, {"member": "e⁻ + Mg(CF3)Cl → Mg(CF3)⁺ + Cl + 2 e⁻ (X = CF3, trifluoromethyl)", "ωB97M-V": 12.25, "PBE0-D3(BJ)": 12.16, "r²SCAN-D4": 12.23, "B2GP-PLYP-D3(BJ)": 12.22, "CCSD(T)": 12.3}, {"member": "e⁻ + Mg(vinyl)Cl → Mg(vinyl)⁺ + Cl + 2 e⁻ (X = vinyl, vinyl)", "ωB97M-V": 11.57, "PBE0-D3(BJ)": 11.52, "r²SCAN-D4": 11.61, "B2GP-PLYP-D3(BJ)": 11.5, "CCSD(T)": 11.59}, {"member": "e⁻ + MgPhCl → MgPh⁺ + Cl + 2 e⁻ (X = Ph)", "ωB97M-V": 11.42, "PBE0-D3(BJ)": 11.35, "r²SCAN-D4": 11.45, "B2GP-PLYP-D3(BJ)": 11.33, "CCSD(T)": 11.45}, {"member": "e⁻ + Mg(SiH3)Cl → Mg(SiH3)⁺ + Cl + 2 e⁻ (X = SiH3, silyl)", "ωB97M-V": 11.27, "PBE0-D3(BJ)": 11.27, "r²SCAN-D4": 11.41, "B2GP-PLYP-D3(BJ)": 11.21, "CCSD(T)": 11.33}, {"member": "e⁻ + Mg(SiMe3)Cl → Mg(SiMe3)⁺ + Cl + 2 e⁻ (X = SiMe3, trimethylsilyl)", "ωB97M-V": 10.59, "PBE0-D3(BJ)": 10.56, "r²SCAN-D4": 10.7, "B2GP-PLYP-D3(BJ)": 10.54, "CCSD(T)": 10.69}, {"member": "e⁻ + MgFCl → MgF⁺ + Cl + 2 e⁻ (X = F)", "ωB97M-V": 12.56, "PBE0-D3(BJ)": 12.57, "r²SCAN-D4": 12.57, "B2GP-PLYP-D3(BJ)": 12.55, "CCSD(T)": 12.53}, {"member": "e⁻ + MgClBr → MgBr⁺ + Cl + 2 e⁻ (X = Br)", "ωB97M-V": 12.31, "PBE0-D3(BJ)": 12.29, "r²SCAN-D4": 12.35, "B2GP-PLYP-D3(BJ)": 12.27, "CCSD(T)": 12.33}, {"member": "e⁻ + MgClI → MgI⁺ + Cl + 2 e⁻ (X = I)", "ωB97M-V": 12.13, "PBE0-D3(BJ)": 12.09, "r²SCAN-D4": 12.18, "B2GP-PLYP-D3(BJ)": 12.05, "CCSD(T)": 12.13}, {"member": "e⁻ + MgCl(NCO) → Mg(NCO)⁺ + Cl + 2 e⁻ (X = NCO, isocyanato)", "ωB97M-V": 12.51, "PBE0-D3(BJ)": 12.52, "r²SCAN-D4": 12.53, "B2GP-PLYP-D3(BJ)": 12.5, "CCSD(T)": 12.52}, {"member": "e⁻ + MgCl(NH2) → Mg(NH2)⁺ + Cl + 2 e⁻ (X = NH2, amido)", "ωB97M-V": 11.92, "PBE0-D3(BJ)": 11.92, "r²SCAN-D4": 11.97, "B2GP-PLYP-D3(BJ)": 11.91, "CCSD(T)": 11.94}, {"member": "e⁻ + MgCl(NHMe) → Mg(NHMe)⁺ + Cl + 2 e⁻ (X = NHMe, methylamido)", "ωB97M-V": 11.84, "PBE0-D3(BJ)": 11.82, "r²SCAN-D4": 11.88, "B2GP-PLYP-D3(BJ)": 11.79, "CCSD(T)": 11.85}, {"member": "e⁻ + MgCl(NHtBu) → Mg(NHtBu)⁺ (rearranged) + Cl + 2 e⁻ (X = NHtBu, tert-butylamido)", "note": "Mg(NHtBu)⁺ has 1 new Mg–C contact at a bonding distance (2.32 Å). So this value isn't comparable with an intact ion's.", "ωB97M-V": 11.48, "PBE0-D3(BJ)": 11.43, "r²SCAN-D4": 11.47, "B2GP-PLYP-D3(BJ)": 11.44, "CCSD(T)": 11.47}, {"member": "e⁻ + MgCl(NMe2) → Mg(NMe2)⁺ + Cl + 2 e⁻ (X = NMe2, dimethylamido)", "note": "In ωB97M-V the form found of Mg(NMe2)⁺ lies 0.06 eV above Mg and NMe2⁺ (rearranged), so it's at best metastable, and a loose complex of those would be lower. The singlet of Mg(NMe2)⁺ lies too close to its triplet to be sure of its spin.", "ωB97M-V": 11.75, "PBE0-D3(BJ)": 11.46, "r²SCAN-D4": 11.47, "B2GP-PLYP-D3(BJ)": 11.62, "CCSD(T)": 11.82}, {"member": "e⁻ + MgCl(NEtMe) → Mg(NEtMe)⁺ (rearranged) + Cl + 2 e⁻ (X = NEtMe, ethylmethylamido)", "note": "Mg(NEtMe)⁺ has 1 new Mg–C contact at a bonding distance (2.33 Å). So this value isn't comparable with an intact ion's.", "ωB97M-V": 11.49, "PBE0-D3(BJ)": 11.45, "r²SCAN-D4": 11.49, "B2GP-PLYP-D3(BJ)": 11.45, "CCSD(T)": 11.49}, {"member": "e⁻ + MgCl(NEt2) → Mg(NEt2)⁺ (rearranged) + Cl + 2 e⁻ (X = NEt2, diethylamido)", "note": "Mg(NEt2)⁺ has 1 new Mg–C contact at a bonding distance (2.39 Å). So this value isn't comparable with an intact ion's.", "ωB97M-V": 11.47, "PBE0-D3(BJ)": 11.42, "r²SCAN-D4": 11.47, "B2GP-PLYP-D3(BJ)": 11.44, "CCSD(T)": 11.47}, {"member": "e⁻ + MgCl(NiPr2) → Mg(NiPr2)⁺ (rearranged) + Cl + 2 e⁻ (X = NiPr2, diisopropylamido)", "note": "Mg(NiPr2)⁺ has 1 new Mg–C contact at a bonding distance (2.39 Å). So this value isn't comparable with an intact ion's.", "ωB97M-V": 11.38, "PBE0-D3(BJ)": 11.32, "r²SCAN-D4": 11.37, "B2GP-PLYP-D3(BJ)": 11.33}, {"member": "e⁻ + MgCl(OH) → Mg(OH)⁺ + Cl + 2 e⁻ (X = OH, hydroxo)", "ωB97M-V": 12.2, "PBE0-D3(BJ)": 12.21, "r²SCAN-D4": 12.21, "B2GP-PLYP-D3(BJ)": 12.18, "CCSD(T)": 12.19}, {"member": "e⁻ + MgCl(OMe) → Mg(OMe)⁺ + Cl + 2 e⁻ (X = OMe, methoxo)", "ωB97M-V": 12.14, "PBE0-D3(BJ)": 12.15, "r²SCAN-D4": 12.17, "B2GP-PLYP-D3(BJ)": 12.11, "CCSD(T)": 12.12}, {"member": "e⁻ + MgCl(OEt) → Mg(OEt)⁺ + Cl + 2 e⁻ (X = OEt, ethoxo)", "ωB97M-V": 12.06, "PBE0-D3(BJ)": 12.02, "r²SCAN-D4": 12.06, "B2GP-PLYP-D3(BJ)": 12.03, "CCSD(T)": 12.08}, {"member": "e⁻ + MgCl(OiPr) → Mg(OiPr)⁺ (rearranged) + Cl + 2 e⁻ (X = OiPr, isopropoxo)", "note": "Mg(OiPr)⁺ has 1 new Mg–C contact at a bonding distance (2.31 Å). So this value isn't comparable with an intact ion's.", "ωB97M-V": 11.89, "PBE0-D3(BJ)": 11.82, "r²SCAN-D4": 11.85, "B2GP-PLYP-D3(BJ)": 11.88, "CCSD(T)": 11.91}, {"member": "e⁻ + MgCl(OtBu) → Mg(OtBu)⁺ (rearranged) + Cl + 2 e⁻ (X = OtBu, tert-butoxo)", "note": "Mg(OtBu)⁺ has 1 new Mg–C contact at a bonding distance (2.29 Å). So this value isn't comparable with an intact ion's.", "ωB97M-V": 11.86, "PBE0-D3(BJ)": 11.78, "r²SCAN-D4": 11.81, "B2GP-PLYP-D3(BJ)": 11.85, "CCSD(T)": 11.87}, {"member": "e⁻ + MgCl(OSiMe3) → Mg(OSiMe3)⁺ (rearranged) + Cl + 2 e⁻ (X = OSiMe3, trimethylsiloxo)", "note": "Mg(OSiMe3)⁺ has 1 new Mg–C contact at a bonding distance (2.19 Å) and 1 new Mg–Si contact at a bonding distance (2.57 Å). So this value isn't comparable with an intact ion's.", "ωB97M-V": 11.8, "PBE0-D3(BJ)": 11.72, "r²SCAN-D4": 11.76, "B2GP-PLYP-D3(BJ)": 11.8, "CCSD(T)": 11.83}, {"member": "e⁻ + MgCl(SH) → Mg(SH)⁺ + Cl + 2 e⁻ (X = SH, sulfanyl)", "ωB97M-V": 12.02, "PBE0-D3(BJ)": 12.0, "r²SCAN-D4": 12.08, "B2GP-PLYP-D3(BJ)": 11.97, "CCSD(T)": 12.05}, {"member": "e⁻ + MgCl(SMe) → Mg(SMe)⁺ + Cl + 2 e⁻ (X = SMe, methanethiolato)", "ωB97M-V": 11.81, "PBE0-D3(BJ)": 11.75, "r²SCAN-D4": 11.84, "B2GP-PLYP-D3(BJ)": 11.73, "CCSD(T)": 11.83}], "agreement": {"margin": 0.05, "all methods": {"on_each_member's_sign": {"agree": 30, "disagree": 0}, "on_each_pair's_order": {"agree": 373, "disagree": 6, "too_close_to_tell": 56}}, "PBE0-D3(BJ) against ωB97M-V": {"on_each_member's_sign": {"agree": 30, "disagree": 0}, "on_each_pair's_order": {"agree": 395, "disagree": 1, "too_close_to_tell": 39}, "mean_difference": -0.049, "mean_absolute_difference_as_percent_of_the_mean_size": 0.4, "mean_absolute_difference_in_changes_between_members_as_percent_of_their_mean_size": 11.0}, "r²SCAN-D4 against ωB97M-V": {"on_each_member's_sign": {"agree": 30, "disagree": 0}, "on_each_pair's_order": {"agree": 383, "disagree": 4, "too_close_to_tell": 48}, "mean_difference": 0.0143, "mean_absolute_difference_as_percent_of_the_mean_size": 0.4, "mean_absolute_difference_in_changes_between_members_as_percent_of_their_mean_size": 13.2}, "B2GP-PLYP-D3(BJ) against ωB97M-V": {"on_each_member's_sign": {"agree": 30, "disagree": 0}, "on_each_pair's_order": {"agree": 398, "disagree": 0, "too_close_to_tell": 37}, "mean_difference": -0.0483, "mean_absolute_difference_as_percent_of_the_mean_size": 0.4, "mean_absolute_difference_in_changes_between_members_as_percent_of_their_mean_size": 8.6}, "CCSD(T) against ωB97M-V": {"on_each_member's_sign": {"agree": 29, "disagree": 0}, "on_each_pair's_order": {"agree": 366, "disagree": 0, "too_close_to_tell": 40}, "mean_difference": 0.0134, "mean_absolute_difference_as_percent_of_the_mean_size": 0.2, "mean_absolute_difference_in_changes_between_members_as_percent_of_their_mean_size": 6.7}}}, {"quantity": "the threshold at 0 K of dissociative attachment, with the electron on what remains, in eV", "methods_and_checks": ["A threshold is the least energy that an electron has to bring for the parts at rest, with no barrier or resonance calculated, and a negative one means that the step gives out energy. Single points in PySCF, in a triple-zeta basis with diffuse functions (quadruple zeta for CCSD(T)), on ωB97X-D3(BJ) structures, with a shared spin–orbit shift and, unless the value is vertical, zero-point energy. A member may never have been made. Each ion has the lowest form that any start reached. Other isomers weren't searched for, and may lie lower. Thresholds of attachment aren't checked against measurements."], "members": [{"member": "e⁻ + MgCpCl → MgCp⁻ + Cl (X = Cp)", "ωB97M-V": 3.94, "PBE0-D3(BJ)": 3.87, "r²SCAN-D4": 4.1, "B2GP-PLYP-D3(BJ)": 3.91, "CCSD(T)": 3.93}, {"member": "e⁻ + MgHCl → MgH⁻ + Cl (X = H)", "ωB97M-V": 4.11, "PBE0-D3(BJ)": 3.96, "r²SCAN-D4": 4.1, "B2GP-PLYP-D3(BJ)": 4.12, "CCSD(T)": 4.02}, {"member": "e⁻ + MgMeCl → MgMe⁻ + Cl (X = Me)", "ωB97M-V": 4.1, "PBE0-D3(BJ)": 3.95, "r²SCAN-D4": 4.1, "B2GP-PLYP-D3(BJ)": 4.06, "CCSD(T)": 3.99}, {"member": "e⁻ + MgEtCl → MgEt⁻ + Cl (X = Et)", "ωB97M-V": 4.07, "PBE0-D3(BJ)": 3.93, "r²SCAN-D4": 4.06, "B2GP-PLYP-D3(BJ)": 4.03, "CCSD(T)": 3.96}, {"member": "e⁻ + Mg(iPr)Cl → Mg(iPr)⁻ + Cl (X = iPr, isopropyl)", "ωB97M-V": 3.98, "PBE0-D3(BJ)": 3.85, "r²SCAN-D4": 3.96, "B2GP-PLYP-D3(BJ)": 3.95, "CCSD(T)": 3.88}, {"member": "e⁻ + Mg(tBu)Cl → Mg(tBu)⁻ + Cl (X = tBu, tert-butyl)", "ωB97M-V": 3.85, "PBE0-D3(BJ)": 3.72, "r²SCAN-D4": 3.83, "B2GP-PLYP-D3(BJ)": 3.82, "CCSD(T)": 3.76}, {"member": "e⁻ + Mg(CF3)Cl → Mg(CF3)⁻ + Cl (X = CF3, trifluoromethyl)", "ωB97M-V": 3.18, "PBE0-D3(BJ)": 3.12, "r²SCAN-D4": 3.27, "B2GP-PLYP-D3(BJ)": 3.16, "CCSD(T)": 3.1}, {"member": "e⁻ + Mg(vinyl)Cl → Mg(vinyl)⁻ + Cl (X = vinyl, vinyl)", "ωB97M-V": 3.95, "PBE0-D3(BJ)": 3.82, "r²SCAN-D4": 3.96, "B2GP-PLYP-D3(BJ)": 3.92, "CCSD(T)": 3.85}, {"member": "e⁻ + MgPhCl → MgPh⁻ + Cl (X = Ph)", "ωB97M-V": 3.72, "PBE0-D3(BJ)": 3.61, "r²SCAN-D4": 3.76, "B2GP-PLYP-D3(BJ)": 3.69, "CCSD(T)": 3.65}, {"member": "e⁻ + Mg(SiH3)Cl → Mg(SiH3)⁻ + Cl (X = SiH3, silyl)", "ωB97M-V": 3.62, "PBE0-D3(BJ)": 3.52, "r²SCAN-D4": 3.68, "B2GP-PLYP-D3(BJ)": 3.63, "CCSD(T)": 3.56}, {"member": "e⁻ + Mg(SiMe3)Cl → Mg(SiMe3)⁻ + Cl (X = SiMe3, trimethylsilyl)", "ωB97M-V": 3.99, "PBE0-D3(BJ)": 3.89, "r²SCAN-D4": 4.03, "B2GP-PLYP-D3(BJ)": 3.97, "CCSD(T)": 3.86}, {"member": "e⁻ + MgFCl → MgF⁻ + Cl (X = F)", "ωB97M-V": 3.38, "PBE0-D3(BJ)": 3.28, "r²SCAN-D4": 3.46, "B2GP-PLYP-D3(BJ)": 3.38, "CCSD(T)": 3.36}, {"member": "e⁻ + MgClBr → MgBr⁻ + Cl (X = Br)", "ωB97M-V": 3.07, "PBE0-D3(BJ)": 2.99, "r²SCAN-D4": 3.2, "B2GP-PLYP-D3(BJ)": 3.07, "CCSD(T)": 3.05}, {"member": "e⁻ + MgClI → MgI⁻ + Cl (X = I)", "ωB97M-V": 2.95, "PBE0-D3(BJ)": 2.89, "r²SCAN-D4": 3.1, "B2GP-PLYP-D3(BJ)": 2.96, "CCSD(T)": 2.93}, {"member": "e⁻ + MgCl(NCO) → Mg(NCO)⁻ + Cl (X = NCO, isocyanato)", "ωB97M-V": 3.15, "PBE0-D3(BJ)": 3.05, "r²SCAN-D4": 3.25, "B2GP-PLYP-D3(BJ)": 3.13, "CCSD(T)": 3.07}, {"member": "e⁻ + MgCl(NH2) → Mg(NH2)⁻ + Cl (X = NH2, amido)", "ωB97M-V": 3.86, "PBE0-D3(BJ)": 3.72, "r²SCAN-D4": 3.87, "B2GP-PLYP-D3(BJ)": 3.83, "CCSD(T)": 3.77}, {"member": "e⁻ + MgCl(NHMe) → Mg(NHMe)⁻ + Cl (X = NHMe, methylamido)", "ωB97M-V": 3.81, "PBE0-D3(BJ)": 3.67, "r²SCAN-D4": 3.81, "B2GP-PLYP-D3(BJ)": 3.79, "CCSD(T)": 3.73}, {"member": "e⁻ + MgCl(NHtBu) → Mg(NHtBu)⁻ + Cl (X = NHtBu, tert-butylamido)", "ωB97M-V": 3.83, "PBE0-D3(BJ)": 3.71, "r²SCAN-D4": 3.85, "B2GP-PLYP-D3(BJ)": 3.81, "CCSD(T)": 3.74}, {"member": "e⁻ + MgCl(NMe2) → Mg(NMe2)⁻ + Cl (X = NMe2, dimethylamido)", "ωB97M-V": 3.68, "PBE0-D3(BJ)": 3.54, "r²SCAN-D4": 3.67, "B2GP-PLYP-D3(BJ)": 3.68, "CCSD(T)": 3.62}, {"member": "e⁻ + MgCl(NEtMe) → Mg(NEtMe)⁻ + Cl (X = NEtMe, ethylmethylamido)", "ωB97M-V": 3.8, "PBE0-D3(BJ)": 3.68, "r²SCAN-D4": 3.82, "B2GP-PLYP-D3(BJ)": 3.78, "CCSD(T)": 3.72}, {"member": "e⁻ + MgCl(NEt2) → Mg(NEt2)⁻ + Cl (X = NEt2, diethylamido)", "ωB97M-V": 3.9, "PBE0-D3(BJ)": 3.79, "r²SCAN-D4": 3.92, "B2GP-PLYP-D3(BJ)": 3.9, "CCSD(T)": 3.82}, {"member": "e⁻ + MgCl(NiPr2) → Mg(NiPr2)⁻ + Cl (X = NiPr2, diisopropylamido)", "ωB97M-V": 3.97, "PBE0-D3(BJ)": 3.86, "r²SCAN-D4": 4.0, "B2GP-PLYP-D3(BJ)": 3.97}, {"member": "e⁻ + MgCl(OH) → Mg(OH)⁻ + Cl (X = OH, hydroxo)", "ωB97M-V": 3.68, "PBE0-D3(BJ)": 3.56, "r²SCAN-D4": 3.73, "B2GP-PLYP-D3(BJ)": 3.67, "CCSD(T)": 3.64}, {"member": "e⁻ + MgCl(OMe) → Mg(OMe)⁻ + Cl (X = OMe, methoxo)", "ωB97M-V": 3.62, "PBE0-D3(BJ)": 3.48, "r²SCAN-D4": 3.64, "B2GP-PLYP-D3(BJ)": 3.62, "CCSD(T)": 3.58}, {"member": "e⁻ + MgCl(OEt) → Mg(OEt)⁻ + Cl (X = OEt, ethoxo)", "ωB97M-V": 3.6, "PBE0-D3(BJ)": 3.47, "r²SCAN-D4": 3.62, "B2GP-PLYP-D3(BJ)": 3.6, "CCSD(T)": 3.56}, {"member": "e⁻ + MgCl(OiPr) → Mg(OiPr)⁻ + Cl (X = OiPr, isopropoxo)", "ωB97M-V": 3.57, "PBE0-D3(BJ)": 3.45, "r²SCAN-D4": 3.59, "B2GP-PLYP-D3(BJ)": 3.57, "CCSD(T)": 3.52}, {"member": "e⁻ + MgCl(OtBu) → Mg(OtBu)⁻ + Cl (X = OtBu, tert-butoxo)", "ωB97M-V": 3.56, "PBE0-D3(BJ)": 3.44, "r²SCAN-D4": 3.58, "B2GP-PLYP-D3(BJ)": 3.57, "CCSD(T)": 3.5}, {"member": "e⁻ + MgCl(OSiMe3) → Mg(OSiMe3)⁻ + Cl (X = OSiMe3, trimethylsiloxo)", "ωB97M-V": 3.39, "PBE0-D3(BJ)": 3.29, "r²SCAN-D4": 3.44, "B2GP-PLYP-D3(BJ)": 3.38, "CCSD(T)": 3.33}, {"member": "e⁻ + MgCl(SH) → Mg(SH)⁻ + Cl (X = SH, sulfanyl)", "ωB97M-V": 3.37, "PBE0-D3(BJ)": 3.27, "r²SCAN-D4": 3.46, "B2GP-PLYP-D3(BJ)": 3.35, "CCSD(T)": 3.31}, {"member": "e⁻ + MgCl(SMe) → Mg(SMe)⁻ + Cl (X = SMe, methanethiolato)", "ωB97M-V": 3.41, "PBE0-D3(BJ)": 3.31, "r²SCAN-D4": 3.49, "B2GP-PLYP-D3(BJ)": 3.39, "CCSD(T)": 3.34}], "agreement": {"margin": 0.05, "all methods": {"on_each_member's_sign": {"agree": 30, "disagree": 0}, "on_each_pair's_order": {"agree": 375, "disagree": 2, "too_close_to_tell": 58}}, "PBE0-D3(BJ) against ωB97M-V": {"on_each_member's_sign": {"agree": 30, "disagree": 0}, "on_each_pair's_order": {"agree": 386, "disagree": 0, "too_close_to_tell": 49}, "mean_difference": -0.114, "mean_absolute_difference_as_percent_of_the_mean_size": 3.1, "mean_absolute_difference_in_changes_between_members_as_percent_of_their_mean_size": 7.7}, "r²SCAN-D4 against ωB97M-V": {"on_each_member's_sign": {"agree": 30, "disagree": 0}, "on_each_pair's_order": {"agree": 379, "disagree": 0, "too_close_to_tell": 56}, "mean_difference": 0.0413, "mean_absolute_difference_as_percent_of_the_mean_size": 1.3, "mean_absolute_difference_in_changes_between_members_as_percent_of_their_mean_size": 15.0}, "B2GP-PLYP-D3(BJ) against ωB97M-V": {"on_each_member's_sign": {"agree": 30, "disagree": 0}, "on_each_pair's_order": {"agree": 385, "disagree": 0, "too_close_to_tell": 50}, "mean_difference": -0.0133, "mean_absolute_difference_as_percent_of_the_mean_size": 0.4, "mean_absolute_difference_in_changes_between_members_as_percent_of_their_mean_size": 4.9}, "CCSD(T) against ωB97M-V": {"on_each_member's_sign": {"agree": 29, "disagree": 0}, "on_each_pair's_order": {"agree": 360, "disagree": 0, "too_close_to_tell": 46}, "mean_difference": -0.0686, "mean_absolute_difference_as_percent_of_the_mean_size": 1.9, "mean_absolute_difference_in_changes_between_members_as_percent_of_their_mean_size": 9.5}}}]}